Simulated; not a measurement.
{"formula": "CeAl4", "space_group": "I4/mmm", "property": "magnetic ground state among collinear orders", "method": {"name": "r²SCAN", "program": "dft", "known_error": "On compounds of Ce, Yb and the actinides in our tests, it told rightly whether a magnet has a net moment or is an antiferromagnet in 29 of 41, and gave moments to 30 of 43 that have no magnetic order."}, "notes": ["The moments are spins alone, and a site's is that within a sphere whose radius is about 0.4 of its atom's shortest bond.", "The polarisation is averaged over about 0.1 eV.", "r²SCAN leaves the 4f electron of trivalent Ce at the Fermi level, which can make an insulator a metal. A partly filled 4f shell has several states in r²SCAN, and a calculation can end in one that is up to 0.1 eV per atom above the lowest.", "r²SCAN can give a metal moments that are too large, or that the real one lacks, and can choose the wrong order.", "The moment on Ce is the spin alone, without the orbital moment, which opposes the spin and is usually larger."], "caution": "Some of these results are doubtful; see the notes after them.", "structure": {"cell": {"a": 4.292, "c": 11.174}, "sites": [["Ce", "2a", 0, 0, 0], ["Al", "4d", 0, 0.5, 0.25], ["Al", "4e", 0, 0, 0.3868]], "relaxed_in": "r²SCAN", "starting_structure": "a calculated one from the Materials Project"}, "values": {"magnetic_order": "ferromagnetic", "kind_of_order_is_decided_in_this_method": false, "net_moment_μB_per_formula_unit": 1.02, "magnetisation_T": 0.12, "site_moments_μB": {"Ce": 0.98}, "spin_polarisation_at_fermi_level_percent": 31, "list_of_orders": [{"order": "spins opposed in none of the Ce–Ce pairs at 4.29 Å and all at 6.36 Å", "energy_meV_per_magnetic_atom": -10.0}, {"order": "spins opposed in half of the Ce–Ce pairs at 4.29 Å and half at 6.36 Å", "energy_meV_per_magnetic_atom": -1.7}, {"order": "spins opposed in all of the Ce–Ce pairs at 4.29 Å and half at 6.36 Å", "energy_meV_per_magnetic_atom": -1.0}, {"order": "parallel spins", "energy_meV_per_magnetic_atom": 0}]}, "ground_state": {"method": "r²SCAN", "program": "dft", "energy_above_hull_meV_per_atom": 29}, "notes_on_the_results": {"notes": ["By their coarse meshes of k-points, the list's energies can be several meV off.", "Another structure of this formula, one built by analogy with a form of SmAl₄, in space group Imma, lies 8 meV per atom below the crystal.", "The magnetic order is undecided, since the lowest states are too close to rank with confidence. One of them has opposed spins and no net moment, and the values are for another.", "No state is clearly lower than this one, of those found from five collinear starts. The list's distances and energies, per Ce, are from rougher runs with fewer k-points, on the structure relaxed from parallel spins. With the two compared states relaxed and with the full k-points, the best other state lies 0.1 meV per Ce lower. That is so slight that parallel spins are shown by convention. The list leaves out the state without moments, which lies at +210."]}}